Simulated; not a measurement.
{"formula": "CoTa3S6", "space_group": "P6_322", "property": "magnetic ground state among collinear orders", "method": {"name": "r²SCAN", "program": "dft", "known_error": "On metals of V to Ni other than oxides and halides in our tests, it told rightly whether a magnet has a net moment or is an antiferromagnet in 82 of 96, made strong magnets' net moments 14% too large on average, and gave moments to 13 of 22 that have no magnetic order. Its competing phases and elements may have used any of our builds. Put on one zero, their energies agreed within 0.13 meV per atom in nine of ten, but about one magnetic run in fifty ended in another state."}, "notes": ["The moments are spins alone, and a site's is that within a sphere whose radius is about 0.4 of its atom's shortest bond.", "The values with spin–orbit coupling rest on a further run, with no atom moved and the spins started along c. All the others leave it out.", "Plain r²SCAN's moments in the antiferromagnetic metals that we tested were about right where the measured ones are large, but 1 to 2 μB too high where those are about 2 μB or less. Plain r²SCAN also gives moments, small or large, to many metals that have no magnetic order.", "Without a U, r²SCAN can turn an insulating sulfide or selenide with moments into a metal, as r²SCAN did GaV₄S₈ in our tests, though most such metals had no gap in HSE06 either."], "caution": "Some of these results are doubtful; see the notes after them.", "structure": {"cell": {"a": 5.771, "c": 12.031}, "sites": [["Co", "2c", "1/3", "2/3", 0.25], ["Ta", "2a", 0, 0, 0], ["Ta", "4f", "1/3", "2/3", 0.5016], ["S", "12i", 0.0004, 0.3326, 0.1294]], "relaxed_in": "r²SCAN", "starting_structure": "a calculated one from the Materials Project"}, "values": {"magnetic_order": "antiferromagnetic", "kind_of_order_is_decided_in_this_method": false, "net_moment_μB_per_formula_unit": 0.0, "site_moments_μB": {"Co": [2.08, -2.08], "S": [0.04, -0.04]}, "with_spin_orbit": {"sizes_of_spin_moments_μB": {"Co": 2.08}}, "without_it_on_the_same_k_points": {"sizes_of_spin_moments_μB": {"Co": 2.08}}, "list_of_orders": [{"order": "the ground state's order (spins opposed in 2/3 of the Co–Co pairs at 5.78 Å and 2/3 at 6.88 Å)", "energy_meV_per_magnetic_atom": -8.3}, {"order": "spins opposed in 2/3 of the Co–Co pairs at 5.78 Å and half at 6.88 Å", "energy_meV_per_magnetic_atom": -0.2}, {"order": "parallel spins", "energy_meV_per_magnetic_atom": 0}, {"order": "spins opposed in none of the Co–Co pairs at 5.78 Å and half at 6.88 Å", "energy_meV_per_magnetic_atom": 3.8}]}, "ground_state": {"method": "r²SCAN", "program": "dft", "energy_above_hull_meV_per_atom": 0}, "notes_on_the_results": {"notes": ["By their coarse meshes of k-points, the list's energies can be several meV off.", "The magnetic order is undecided, since the lowest states are too close to rank with confidence. One of them has a net moment of 2.4 μB per formula unit, and the values are for another. Spins are opposed in 2/3 of the Co–Co pairs at 5.77 Å and in 2/3 at 6.88 Å. The spins form alternating (110) layers, 2.9 Å apart.", "This is the lowest state found from nine collinear starts. The list's distances and energies, per Co, are from rougher runs with fewer k-points, on the structure relaxed from parallel spins. With the two compared states relaxed and with the full k-points, this state lies 3.7 meV per Co below parallel spins. The list leaves out further states, from +6.3 up.", "In its magnetic order, a distortion shifts atoms by up to 0.01 Å, which is averaged out in the structure that is given."]}}